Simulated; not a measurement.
{"formula": "Cu4Zr7S16", "space_group": "R3m", "property": "point defect", "of": {"defect": "Al on Zr's site", "site": ["Zr", "3a", 0, 0, 0.8099]}, "method": {"name": "r²SCAN supercell at one k-point, searched from several starting structures in PBEsol, corrected for its size, and set against HSE06's band edges", "program": "VASP 6.6.1, with our DFT code for the band edges and the permittivity, and pydefect 0.10.1 for the correction", "known_error": "Twenty-four acceptors' levels were 0.26 eV from measured ones on average, and mostly too deep; formation energies were 0.5 eV off for Schottky and Frenkel pairs, nearly all in halides, and a like calculation of neutral oxygen vacancies was 0.8 eV off."}, "notes": ["The remaining notes are on the crystal's structure and ground state.", "r²SCAN puts Cu's and Ag's filled d levels too high, so such a compound's gap is typically 0.6 to 1.1 eV too narrow, and can close."], "caution": "Some of these results are doubtful; see the notes after them.", "values": {"host_band_gap_eV": 1.09, "stable_charges": [1, -1], "further_charges_may_be_stable": true, "transition_levels": [{"charges": "+1/-1", "above_valence_band_eV": 0.07, "below_conduction_band_eV": 1.02}], "formation_energy_with_fermi_level_at_valence_band_top_eV": {"+1": 1.46, "-1": 1.59}, "formation_energy_with_fermi_level_in_mid_gap_eV": 1.05, "growth_for_these_energies": {"favours_the_defect": "most", "chemical_potentials_from_elements_at_0_K_eV": {"Al": -2.97, "Zr": -4.79}, "in_equilibrium_with": ["solid ZrS₂ from the Materials Project", "solid Cu₃AlS₄ from our own calculations", "solid CuAlS₂ from the Materials Project"]}}, "structure": {"cell": {"a": 7.424, "c": 35.788}, "sites": [["Cu", "3a", 0, 0, 0], ["Cu", "3a", 0, 0, 0.119], ["Cu", "3a", 0, 0, 0.2866], ["Cu", "3a", 0, 0, 0.6202], ["Zr", "3a", 0, 0, 0.8099], ["Zr", "9b", 0.1616, 0.8384, 0.3891], ["Zr", "9b", 0.1676, 0.8324, 0.8931], ["S", "3a", 0, 0, 0.1845], ["S", "3a", 0, 0, 0.4304], ["S", "3a", 0, 0, 0.6838], ["S", "3a", 0, 0, 0.9341], ["S", "9b", 0.1612, 0.8388, 0.7658], ["S", "9b", 0.1678, 0.8322, 0.2642], ["S", "9b", 0.1694, 0.8306, 0.0176], ["S", "9b", 0.1743, 0.8257, 0.5178]], "relaxed_in": "r²SCAN", "starting_structure": "a guess, made by putting other elements into another crystal's structure, and relaxing or resizing it with learned potentials"}, "ground_state": {"method": "r²SCAN", "program": "our DFT code", "energy_above_hull_meV_per_atom": 0, "magnetic_order": "none"}, "notes_on_the_results": {"notes": ["Charges from +1 to −1 were calculated, in a supercell of 81 atoms whose images lie 12.7 Å apart. There, at one mean-value k-point, away from Γ, VASP relaxed eleven defect structures with PBEsol, and then, with r²SCAN, the best at each charge that the defect held. A relaxation stops, often at its first step in the second functional, once it is predicted to gain under 4 meV more in the first or 8 meV in the second, and that gain is counted. One that runs out of steps may have up to 50 meV left. The size correction (after Kumagai and Oba) uses a static permittivity of 18 to 30 by axis, from our DFT code's perturbation theory with r²SCAN. That functional gives this crystal a direct gap of only 0.46 eV, so the permittivity is a rough one, from a coarse k-mesh that avoids the points of high symmetry. Of three sites it is on the one that is lowest at a charge of −1, by 0.18 and 0.19 eV in PBEsol. Its other charges were started only there, and on another site its levels may differ.", "Aligned by the mean electrostatic potential, HSE06's valence-band top lies 0.50 eV below r²SCAN's, and its conduction-band bottom 0.13 eV above r²SCAN's, whose gap is 0.46 eV with the supercell's settings. Unless it is said below, a deep level stays put while those edges move, so its depth changes by that edge's shift.", "The level (+1/−1) takes more than one electron at once, but there the charge 0 lies 0.05 eV higher by a hydrogen-like estimate, so near that a negative U isn't shown.", "At a charge of −1, it has 6 S at 2.39 to 2.50 Å, where Zr had 6 S at 2.52 to 2.61 Å. At a charge of +1, it has 6 S at 2.29 to 2.52 Å, where Zr had 6 S at 2.52 to 2.61 Å, and lies 0.5 Å off the site, and two S have formed a bond of 2.17 Å.", "The level (+1/−1) lies inside r²SCAN's own valence band, and would leave the gap if it moved with that edge to HSE06's. The level (+1/−1) lies so near the valence-band top that the charge +1 may not be stable. This Al has no valence electron left to give once the defect's charge is −1, so at +1 the further holes are on the host's atoms. Only the nearest neighbours are listed, so longer bonds may be left out."]}, "run_times": {"this_property": ["Our DFT code, r²SCAN single point (27 atoms, 25 k-points): 12 s on 4 vCPUs (AMD EPYC).", "Our DFT code, HSE06 single point (27 atoms, 32 k-points): 97 s on 32 vCPUs (Intel Xeon).", "Our DFT code, r²SCAN single point with band energies (27 atoms, 32 k-points, bands at 4 k-points): 12 s on 4 vCPUs (AMD EPYC).", "Our DFT code, r²SCAN DFPT permittivity and Born charges with their ground state (27 atoms, 25 k-points): 15 min on 16 vCPUs (AMD EPYC).", "Our DFT code, r²SCAN DFPT Γ-point phonons with their ground state (27 atoms, 25 k-points): 4.1 h on 16 vCPUs (Intel Xeon).", "pydefect, finite-size charge corrections, 10 runs: 2 to 3 s each on 4 vCPUs (AMD EPYC), summing to 25 s.", "Its runs, timed or not, include those on the perfect crystal, and any on an element, but not those behind its hull of competing phases."]}}